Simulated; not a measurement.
{"formula": "MgZn2Cr3O8", "space_group": "R-3m", "property": "band gap", "method": {"name": "HSE06, without phonons or spin–orbit coupling", "program": "The DFT code, with its own PAW data", "known_error": "In our tests on 44 magnetic insulators of 3d metals, HSE06 missed the measured gap, mostly an edge of absorption, by 0.7 eV on average, and was usually too wide."}, "notes": ["HSE06 can hold up moments and open a false gap in a compound that is really a metal, as many with one d electron or a mixed valence are.", "The remaining notes are on the crystal's structure and ground state.", "r²SCAN+U can choose the wrong magnetic order, or give one to a crystal that really has none."], "caution": "The crystal's structure or ground state is in some doubt; see the notes after the results.", "values": {"band_gap_eV": 0.39, "gap_type": null, "least_direct_gap_eV": null, "sizes_of_the_largest_moments_within_atomic_spheres_μB": {"Cr": 2.56}}, "structure": {"cell": {"a": 5.89, "c": 14.355}, "sites": [["Mg", "3a", 0, 0, 0], ["Zn", "6c", 0, 0, 0.3793], ["Cr", "9d", 0.5, 0, 0.5], ["O", "6c", 0, 0, 0.2403], ["O", "18h", 0.1531, 0.8469, 0.0922]], "relaxed_in": "r²SCAN+U (U = 1 eV on Cr)", "starting_structure": "a guess, made by putting other elements into another crystal's structure, and relaxing or resizing it with learned potentials"}, "ground_state": {"method": "r²SCAN+U", "program": "dft", "energy_above_hull_meV_per_atom": 9, "band_gap_eV": 0.0, "magnetic_order": "ferromagnetic"}, "notes_on_the_results": {"notes": ["By itself the majority spin has a gap of 0.39 eV, and the minority spin one of 4.00.", "The band edges were sought over the whole zone, but the least direct gap wasn't.", "HSE06's state is the lowest that the DFT code found in a search among other orbitals, spin states and valences, in the ground state's cell and magnetic order.", "It lies 3.3 meV per atom below the state that HSE06 reaches without a search, which over the whole zone has no gap, or one under 0.05 eV.", "Atoms of Cr whose moments are alike in size in r²SCAN+U, at about 2.25 μB, have from 1.99 to 2.56 μB in it.", "Its electrons have less symmetry than the structure, which wasn't relaxed in that state.", "A distortion would probably widen the gap.", "The search can miss a lower state, and doesn't try orders of the charges or orbitals that need a larger cell.", "The gap is from a k-mesh of 125 points, and changes by under 1% on one of 343.", "The remaining notes are on the crystal's structure and ground state.", "The crystal comes out as a metal with its U, which suits insulators: a U favours moments, and an order of charges or orbitals that would open a gap can be missed."]}, "run_times": {"this_property": ["HSE06 single point (14 atoms, 5×5×5 k-mesh, spin-polarised): 92 s on 16 vCPUs (Intel Xeon).", "HSE06 search for a lower state of the electrons (14 atoms, 5×5×5 k-mesh, spin-polarised): 32 min on 16 vCPUs (Intel Xeon).", "HSE06 single point with a search for the band edges (14 atoms, 5×5×5 k-mesh, spin-polarised): 91 s on 16 vCPUs (Intel Xeon).", "HSE06 single point with a search for the band edges, on a denser k-mesh (14 atoms, 7×7×7 k-mesh, spin-polarised): 4.0 min on 16 vCPUs (Intel Xeon).", "HSE06 single point, repeated for the band edges of the state without a search (14 atoms, 5×5×5 k-mesh, spin-polarised): 28 s on 16 vCPUs (Intel Xeon).", "HSE06 single point for the band edges of the state without a search (14 atoms, 5×5×5 k-mesh, spin-polarised): 52 s on 16 vCPUs (Intel Xeon).", "Together these used 11 vCPU-hours."]}}